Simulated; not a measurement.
{"formula": "TbBr3", "space_group": "P6_3/mmc", "property": "relaxed structure and formation energy", "method": {"name": "r²SCAN+rVV10", "program": "our DFT code", "known_error": "On crystals of molecules or chains in our tests, it missed measured formation enthalpies by 0.07 eV per atom and volumes by 3% on average. Its competing phases and elements may have used any of our builds. Put on one zero, their energies agreed within 0.13 meV per atom in nine of ten, but about one magnetic run in fifty ended in another state."}, "notes": ["The hull is built from a list of measured and predicted phases of these elements, in the same method. Most of those were relaxed by a learned potential and then loosely by DFT, which in a few left the potential's cell as it was.", "Tb is calculated as trivalent, with its 4f electrons held in the core, so their moment and levels are left out. Its PAW file is pslibrary's, regenerated with an added f projector that was set by agreement with VASP.", "Holding 4f in the core leaves false steps in formation energy from one lanthanide to the next. The energy above the hull mostly cancels these steps. A frozen 4f shell overstates the lanthanides' contraction. In our r²SCAN tests against measured cells, insulators' volumes were typically 2% too large with Pr or Nd and 1 to 2% too small with Dy to Tm, against 0.5% too large with Y, La or Lu.", "The gap in r²SCAN+rVV10 is usually too narrow, but the 4f levels that are left out, above all Pr's and Tb's, can really lie inside a wide gap, and make the real one narrower still."], "structure": {"cell": {"a": 9.625, "c": 3.748}, "sites": [["Tb", "2c", "1/3", "2/3", 0.25], ["Br", "6h", 0.7931, 0.5862, 0.25]], "relaxed_in": "r²SCAN+rVV10", "before_relaxation": {"source": "a calculated one from the Materials Project", "space_group": "P6_3/mmc", "cell": {"a": 9.982, "c": 3.759}, "sites": [["Tb", "2c", "1/3", "2/3", 0.25], ["Br", "6h", 0.7888, 0.5776, 0.25]]}}, "values": {"formation_energy_eV_per_atom": -2.038, "energy_above_hull_meV_per_atom": 106, "band_gap_eV": 2.91, "gap_is_direct": true, "least_direct_gap_eV": 2.91, "density_g_per_cm3": 4.4, "volume_Å3_per_atom": 37.59, "magnetic_order_without_4f_moments": "none", "dimensions_of_bonding": 1, "is_polar": false, "nearest_neighbours_Å": {"Tb–Br": 2.82}, "neighbours": {"Tb": "6 Br at 2.82 Å [TbBr₆ trigonal prism]", "Br": "2 Tb at 2.82 Å (83° apart)"}, "shortest_distances_of_other_pairs_Å": {"Tb–Tb": 3.75}, "lowest_mixture_of_other_formulas": [{"formula": "Tb2Br5", "space_group": "P2_1/m", "share_of_atoms": 0.583, "formation_energy_eV_per_atom": -2.066, "structure_is_by_analogy": true}, {"formula": "TbBr4", "space_group": "C2/m", "share_of_atoms": 0.417, "formation_energy_eV_per_atom": -1.649, "structure_is_from": "Alexandria"}], "energy_above_that_mixture_meV_per_atom": -146}, "measured": ["Measured on TbBr3 (FeCl3 type, R-3): density 4.67 g/cm³."], "notes_on_the_results": {"notes": ["DFT reaches this structure both by itself and after a learned potential has taken the relaxation's first steps. No distortion of lower symmetry was looked for, except any that an order of spins or orbitals brings, so the crystal may be unstable against one.", "Through its 6 Br, Tb shares faces with 2 Tb.", "The strongest bonds, judged by their lengths, form chains, and the shortest contact between those is Br–Br at 3.93 Å.", "The formation energy is relative to hcp Tb (taken without spin, though weak 5d moments would lower that metal by about 20 meV per atom in r²SCAN with 4f frozen) and solid Br₂.", "The crystal lies 106 meV per atom above another structure of this formula, one built by analogy with a form of SmBr₃, in space group Cmcm. That structure has a formation energy of −2.144 eV per atom and 28.3 Å³ per atom, and is listed with 8 atoms in its primitive cell. On its own mesh of k-points, that structure's gap is 3.1 eV in r²SCAN+rVV10.", "No moments survive from a start with parallel spins.", "The band gap is direct, at Γ."]}, "run_times": {"relaxation_and_ground_state": ["The learned potential PET-OMat, first guess at the structure, which DFT may not use (8 atoms): 9 s on 4 vCPUs (Intel Xeon).", "Our DFT code, r²SCAN+rVV10 single point, 2 runs (8 atoms, spin-polarised): 11 s (54 k-points) and 23 s (24 k-points) on 4 vCPUs.", "Our DFT code, r²SCAN+rVV10 relaxation, 5 runs (8 atoms): from 8 s (54 k-points, 2 steps) to 24 s (24 k-points, 8 steps) on 4 vCPUs, summing to 73 s.", "Our DFT code, r²SCAN+rVV10 single point with band energies, 2 runs (8 atoms, 54 k-points): 6 s (bands at 3 k-points) and 12 s (bands at 54 k-points) on 4 vCPUs (Intel Xeon).", "Together these used 8.9 vCPU-minutes."]}}